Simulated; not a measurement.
{"formula": "Rb2CuNi3F12", "space_group": "R-3m", "property": "band gap", "method": {"name": "HSE06, without phonons or spin–orbit coupling", "program": "dft", "known_error": "In our tests HSE06 and r²SCAN disagreed on which magnets are half-metals, as on Co₂MnSi and Co₂FeSi, and we have no test of one spin's gap against measurement."}, "notes": ["HSE06 exaggerates a metal's splitting of the spins, and can make a half-metal of one that really has no such gap, or no moments.", "The calculation keeps the crystal's symmetry, so it could miss a gap that needs orbitals or charges to order, or atoms to pair.", "The remaining notes are on the crystal's structure and ground state.", "r²SCAN+U can choose the wrong magnetic order, or give one to a crystal that really has none."], "caution": "The crystal's structure or ground state is in some doubt; see the notes after the results.", "values": {"band_gap_eV": 0.0, "gap_of_one_spin_eV": 5.78, "sizes_of_the_largest_moments_within_atomic_spheres_μB": {"Ni": 1.5, "Cu": 1.26}}, "structure": {"cell": {"a": 7.071, "c": 17.774}, "sites": [["Rb", "6c", 0, 0, 0.3749], ["Cu", "3a", 0, 0, 0], ["Ni", "9d", 0.5, 0, 0.5], ["F", "18h", 0.1286, 0.8714, 0.9414], ["F", "18h", 0.1307, 0.8693, 0.1917]], "relaxed_in": "r²SCAN+U (U = 2.4 eV on Ni)", "starting_structure": "a calculated one from the Alexandria database"}, "ground_state": {"method": "r²SCAN+U", "program": "dft", "energy_above_hull_meV_per_atom": 1, "band_gap_eV": 0.0, "magnetic_order": "ferrimagnetic"}, "notes_on_the_results": {"notes": ["The bands touch, cross or nearly do, so any gap is under 0.05 eV.", "The band edges aren't followed once the gap has closed, so how far the bands overlap or have crossed is unknown.", "It is a half-metal in HSE06: the minority spin has a gap of 5.78 eV, with the Fermi level about 1.1 eV above the gap's lower edge.", "In r²SCAN+U it is a half-metal too.", "The remaining notes are on the crystal's structure and ground state.", "The crystal comes out as a metal with its U, which suits insulators: a U favours moments, and an order of charges or orbitals that would open a gap can be missed."]}, "run_times": {"this_property": ["HSE06 single point with band energies, 2 runs (18 atoms, 4×4×4 k-mesh, spin-polarised): 1.8 min (bands at 3 k-points) and 1.9 min (bands at 2 k-points) on 16 vCPUs (Intel Xeon).", "PBEsol+U single point, 6 runs (18 atoms, 2×2×2 k-mesh, spin-polarised): 10 to 14 s each on 4 vCPUs (Intel Xeon), summing to 74 s.", "PBEsol+U search for the lowest filling of the orbitals (18 atoms, 2×2×2 k-mesh, spin-polarised, light settings): 9 s on 4 vCPUs (Intel Xeon).", "Together these used 64 vCPU-minutes."]}}